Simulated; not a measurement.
{"molecule": "Pt(OH)", "what": "How hydroxoplatinum ionises, takes up an electron and breaks into ions, in the gas", "formula": "HOPt", "ligands": {"OH": "hydroxo"}, "about": "Each species is calculated as one molecule in vacuum, in its lowest form found. Molecules are chosen to fill series, and some have never been made.", "series": ["The ions of M(OH), in the gas", "The ions of PtX, in the gas", "Ions by the loss of OH from M(OH), in the gas", "Ions by the loss of X from PtX, in the gas"], "method": {"program": "PySCF 2.15.1, with density fitting. Our own code converges most of its orbitals, by direct minimisation, moves the atoms, and does some of its sums in a faster order.", "structures": "Relaxed in ωB97X-D3(BJ) and def2-TZVP (def2-SVP on C and H past 12 atoms), with core potentials beyond Kr, and with diffuse s and p functions for an anion. Differences of its forces gave the harmonic vibrations. Hirshfeld's charges and spins rest on spherical, spin-restricted Hartree–Fock atoms in their ground configurations, with fractional fillings.", "search": "A neutral's shapes, conformers and spins were searched with the learned potential OrbMol-v2, and then with DFT. Each ion was relaxed in its likely spins, first in def2-SVP, from the neutral's structure, from forms that the potential proposed and, with up to 8 atoms, from stretched and bent ones. It's the lowest form that any start reached, even if its bonds changed. Other isomers weren't searched for, and may lie lower.", "energies": "Differences of single points on those structures, with all electrons and scalar relativity (X2C), in x2c-TZVPPall with diffuse s, p and d functions (on H, x2c-TZVPall with a diffuse s). Each electronic state is the lowest found in ωB97X-D3(BJ), and the other methods start from it. Open shells are unrestricted, and so is a singlet where that was found to lower it. The main method is ωB97M-V, whose VV10 term is added after convergence, and B2GP-PLYP is a double hybrid. Each species has the spin that is lowest in ωB97M-V, unless all three other functionals put another lower. PBE0, and r²SCAN more so, tend to spread a hole or an extra electron too widely, which makes such ions too stable. An anion counts only if it holds its electron, in ωB97M-V and at its own structure, since the energy of one that doesn't depends on the basis.", "CCSD(T)": "On BHandHLYP's determinant of the same state, in x2c-QZVPPall with diffuse s to f functions (on H, x2c-TZVPPall with diffuse s and p). The empty orbitals are cut to the natural ones with fillings over about 10⁻⁴, and MP2 adds the rest. The valence is correlated, with the outer core of groups 1 to 12 and the filled d shell of groups 13 and 14. It isn't extrapolated to a complete basis.", "shared_terms": "Every method's value includes the same spin–orbit shift, from two-component X2C with Boettger's screening, in a split-valence basis, with 30% exact and 70% non-collinear Slater exchange, whose spin part is scaled where a transition metal's spin would otherwise change. In tests that scaling itself lowered a state by up to 0.14 eV (2% of an ionisation energy), and which states had it isn't recorded. The shift can also miss much of a degenerate level's lowering, which matters most in small radicals of heavy metals. Adiabatic values and thresholds are for 0 K, with the same unscaled zero-point energies. Vertical ones have none. An affinity is positive where the anion lies below the neutral.", "neutrals_whose_search_was_refined_in_PBE0-D3(BJ)_in_dft": ["OH"]}, "checks_against_measurements": ["On 24 measured vertical ionisation energies of transition metals' compounds (d⁰ and d¹⁰ halides and oxides, metallocenes and two carbonyls), ωB97M-V is off by a mean of 0.22 eV (2.3%), which passes the limit of 5% that was set beforehand, as do its trends. It had no case like this one, so this counts as unchecked.", "On 23 measured adiabatic ionisation energies of transition metals' compounds (small oxides, carbonyls, Cp compounds and three monofluorides), ωB97M-V is off by a mean of 0.22 eV (2.9%), which passes the limit of 5% that was set beforehand, as do its trends. It had no case like this one, so this counts as unchecked.", "On 36 measured adiabatic electron affinities of transition metals' compounds (mostly oxides and carbonyls, with only two halides), ωB97M-V is off by a mean of 0.20 eV (9.8%), which passes the limit of 12% that was set beforehand, as do its trends. It had no case like this one, so this counts as unchecked.", "On 14 measured vertical detachment energies (two thirds of them of metal halides' closed-shell anions), ωB97M-V is off by a mean of 0.13 eV (2.7%), but that is too few to judge. It gave no value for 1 more. Its mean signed error is -2.0%, and its largest is 0.22 eV. Its differences between related molecules are 17% off, and 5 of the 5 that are clearly not zero have the right sign. The other methods' mean errors are PBE0-D3(BJ) 11.1% on 14, r²SCAN-D4 15.0% on 14, B2GP-PLYP-D3(BJ) 5.4% on 14, CCSD(T) 1.2% on 14.", "On 16 measured thresholds of dissociative ionisation (of halomethanes, three hydrides and three carbonyls), ωB97M-V is off by a mean of 0.25 eV (2.1%), which passes the limit of 3% that was set beforehand, as do its trends. It had no case like this one, so this counts as unchecked.", "Vertical affinities and the other thresholds have no check of their own."], "check_of_the_search": "120 of these molecules, of up to 25 atoms, were drawn at random and calculated again from other starts, with twice the search. Of 63 main-group ones, 59 kept their ionisation energies and adiabatic affinity within 0.05 eV (about 0.5% of an ionisation energy), and in 1 a value changed by over 0.2 eV or only one search found the ion. Of 57 with a transition metal, 54 kept their ionisation energies and adiabatic affinity within 0.05 eV (about 0.5% of an ionisation energy), and in none a value changed by over 0.2 eV or only one search found the ion.", "check_in_a_second_code": "Psi4 1.11 repeated ωB97M-V's single points for 56 small molecules drawn at random, from its own first guess and with no search for the electronic state. Of 99 adiabatic ionisation energies and affinities, 88 agree within 0.02 eV (about 0.2% of an ionisation energy, or 1% of an affinity), and 9 differ by over 0.1 eV. In 8 of those Psi4's total energies are the higher, as they would be if it stopped in a higher state. The median difference is 0.3 meV. ", "doubts": ["Some of these results are doubtful; see the notes after them."], "ionisation": {"vertical_ionisation_energy": {"eV": {"ωB97M-V": 9.14, "PBE0-D3(BJ)": 9.22, "r²SCAN-D4": 9.38, "B2GP-PLYP-D3(BJ)": 9.38, "CCSD(T)": 9.38}, "agreement": "They agree on its sign, and span 0.24 eV (3% of ωB97M-V's).", "of_which_eV": {"spin–orbit": 0.04}}, "adiabatic_ionisation_energy": {"eV": {"ωB97M-V": 9.07, "PBE0-D3(BJ)": 9.15, "r²SCAN-D4": 9.31, "B2GP-PLYP-D3(BJ)": 9.27, "CCSD(T)": 9.33}, "agreement": "They agree on its sign, and span 0.26 eV (3% of ωB97M-V's).", "of_which_eV": {"zero-point": 0.0, "spin–orbit": 0.03}}, "the_ion's_relaxation_from_the_neutral's_structure_in_ωB97M-V_eV": -0.06, "the_orbital_that_is_emptied_in_ωB97M-V": {"percent_on": {"Pt 5d": 50, "Pt 6s": 39, "O 2p": 8}, "rms_radius_Å": 1.4, "without_that_electron_it_is_a": "triplet"}}, "attachment": {"vertical_electron_affinity": {"eV": {"ωB97M-V": 1.67, "PBE0-D3(BJ)": 1.73, "r²SCAN-D4": 1.74, "B2GP-PLYP-D3(BJ)": 1.89, "CCSD(T)": 1.92}, "agreement": "They agree on its sign, and span 0.25 eV (15% of ωB97M-V's).", "of_which_eV": {"spin–orbit": -0.13}}, "adiabatic_electron_affinity": {"eV": {"ωB97M-V": 1.7, "PBE0-D3(BJ)": 1.74, "r²SCAN-D4": 1.76, "B2GP-PLYP-D3(BJ)": 1.91, "CCSD(T)": 1.95}, "agreement": "They agree on its sign, and span 0.25 eV (15% of ωB97M-V's).", "of_which_eV": {"zero-point": 0.0, "spin–orbit": -0.13}}, "anion's_vertical_detachment_energy": {"eV": {"ωB97M-V": 1.74, "PBE0-D3(BJ)": 1.8, "r²SCAN-D4": 1.82, "B2GP-PLYP-D3(BJ)": 1.97, "CCSD(T)": 2.0}, "agreement": "They agree on its sign, and span 0.26 eV (15% of ωB97M-V's).", "of_which_eV": {"spin–orbit": -0.14}}, "the_ion's_relaxation_from_the_neutral's_structure_in_ωB97M-V_eV": -0.03, "the_extra_electron's_orbital_in_the_relaxed_anion_in_ωB97M-V": {"percent_on": {"Pt 5d": 71, "O 2p": 15, "Pt 6s": 11}, "rms_radius_Å": 1.4, "without_that_electron_it_is_a": "doublet"}}, "breaking": {"a_threshold_is": "The least energy that an electron has to bring, for two parts at rest in their lowest forms. An ion can appear later than that, since no barrier or rate of breaking is calculated, and attachment happens only at the molecule's resonances, which aren't calculated either. A negative threshold means that the step gives out energy. To break a bond into neutrals or an ion pair, an electron usually has to excite the molecule first, which can take several eV more than the energy given. Only the breaks that are listed were calculated, and another, such as one within a ligand or the loss of H2 or HX, may need less.", "breaks": [{"parts": [{"species": "Pt", "name": "platinum atom", "spins": {"Pt": "triplet", "Pt⁺": "doublet", "Pt⁻": "doublet"}, "in_ωB97M-V_eV": {"adiabatic ionisation energy": 8.66, "adiabatic electron affinity": 1.74}}, {"species": "OH", "name": "hydroxyl radical", "spins": {"OH": "doublet", "OH⁺": "triplet", "OH⁻": "singlet"}, "in_ωB97M-V_eV": {"adiabatic ionisation energy": 12.98, "adiabatic electron affinity": 1.7}}], "thresholds": [{"bond dissociation energy at 0 K": "Pt(OH) → Pt + OH", "eV": {"ωB97M-V": 2.93, "PBE0-D3(BJ)": 2.96, "r²SCAN-D4": 3.31, "B2GP-PLYP-D3(BJ)": 2.99, "CCSD(T)": 3.07}, "agreement": "They agree on its sign, and span 0.38 eV (13% of ωB97M-V's).", "of_which_eV": {"zero-point": -0.1, "spin–orbit": -0.01}}, {"dissociative ionisation": "e⁻ + Pt(OH) → Pt⁺ + OH + 2 e⁻", "eV": {"ωB97M-V": 11.59, "PBE0-D3(BJ)": 11.95, "r²SCAN-D4": 12.5, "B2GP-PLYP-D3(BJ)": 11.91, "CCSD(T)": 11.93}, "agreement": "They agree on its sign, and span 0.91 eV (8% of ωB97M-V's).", "of_which_eV": {"zero-point": -0.1, "spin–orbit": -0.11}, "dissociation_energy_of_Pt(OH)⁺_into_these_in_ωB97M-V_eV": 2.52}, {"dissociative ionisation": "e⁻ + Pt(OH) → Pt + OH⁺ + 2 e⁻", "eV": {"ωB97M-V": 15.9, "PBE0-D3(BJ)": 15.91, "r²SCAN-D4": 16.31, "B2GP-PLYP-D3(BJ)": 15.92, "CCSD(T)": 16.0}, "agreement": "They agree on its sign, and span 0.41 eV (3% of ωB97M-V's).", "of_which_eV": {"zero-point": -0.14, "spin–orbit": -0.01}, "dissociation_energy_of_Pt(OH)⁺_into_these_in_ωB97M-V_eV": 6.83}, {"dissociative attachment": "e⁻ + Pt(OH) → Pt⁻ + OH", "eV": {"ωB97M-V": 1.19, "PBE0-D3(BJ)": 1.06, "r²SCAN-D4": 1.23, "B2GP-PLYP-D3(BJ)": 1.01, "CCSD(T)": 0.95}, "agreement": "They agree on its sign, and span 0.28 eV (24% of ωB97M-V's).", "of_which_eV": {"zero-point": -0.1, "spin–orbit": -0.05}, "dissociation_energy_of_Pt(OH)⁻_into_these_in_ωB97M-V_eV": 2.89}, {"dissociative attachment": "e⁻ + Pt(OH) → Pt + OH⁻", "eV": {"ωB97M-V": 1.22, "PBE0-D3(BJ)": 1.38, "r²SCAN-D4": 1.7, "B2GP-PLYP-D3(BJ)": 1.25, "CCSD(T)": 1.29}, "agreement": "They agree on its sign, and span 0.48 eV (39% of ωB97M-V's).", "of_which_eV": {"zero-point": -0.09, "spin–orbit": -0.01}, "dissociation_energy_of_Pt(OH)⁻_into_these_in_ωB97M-V_eV": 2.92}, {"ion pair": "e⁻ + Pt(OH) → Pt⁺ + OH⁻ + e⁻", "eV": {"ωB97M-V": 9.89, "PBE0-D3(BJ)": 10.37, "r²SCAN-D4": 10.89, "B2GP-PLYP-D3(BJ)": 10.17, "CCSD(T)": 10.15}, "agreement": "They agree on its sign, and span 1.00 eV (10% of ωB97M-V's).", "of_which_eV": {"zero-point": -0.09, "spin–orbit": -0.11}}]}], "notes": ["In ωB97M-V the lowest dissociative ionisation here is e⁻ + Pt(OH) → Pt⁺ + OH + 2 e⁻, at 11.59 eV. It's the lowest in the other methods too.", "In ωB97M-V the lowest dissociative attachment here is e⁻ + Pt(OH) → Pt⁻ + OH, at 1.19 eV. It's the lowest in the other methods too."]}, "structures": [{"species": "Pt(OH)", "spin": "doublet", "⟨S²⟩_in_ωB97M-V": 0.76, "spins_relaxed": ["doublet", "quartet"], "starts_relaxed": {"by the learned potential": 14, "by DFT": 10}, "in_ωB97X-D3(BJ)": {"parts": [{"part": "Pt", "count": 1, "Hirshfeld_charge_e": 0.16, "Hirshfeld_spin": 0.81}, {"part": "OH", "count": 1, "distances_Å": {"Pt–O": 1.875}, "Hirshfeld_charge_e": -0.16, "Hirshfeld_spin": 0.19}], "zero_point_energy_eV": 0.329, "harmonic_wavenumbers_cm⁻¹": "577 927 3798", "atoms_Å": "Pt 0.000 0.000 0.000; O -0.899 1.011 -1.298; H -0.262 1.610 -1.710"}}, {"species": "Pt(OH)⁺", "spin": "triplet", "⟨S²⟩_in_ωB97M-V": 2.01, "spins_relaxed": ["singlet", "triplet", "quintet"], "electronic_energies_of_other_low_spins_over_this_one_eV": {"singlet": {"ωB97M-V": 0.18, "PBE0-D3(BJ)": 0.14, "r²SCAN-D4": 0.08, "B2GP-PLYP-D3(BJ)": 0.2, "note": "This is a mixture of spins (⟨S²⟩ is 1.01 in ωB97M-V), so the pure singlet's gap may differ much. It's probably about twice as large."}}, "starts_relaxed": {"by the learned potential": 32, "by DFT": 11}, "in_ωB97X-D3(BJ)": {"parts": [{"part": "Pt", "count": 1, "Hirshfeld_charge_e": 0.89, "Hirshfeld_spin": 1.46}, {"part": "OH", "count": 1, "distances_Å": {"Pt–O": 1.834}, "Hirshfeld_charge_e": 0.11, "Hirshfeld_spin": 0.54}], "zero_point_energy_eV": 0.328, "harmonic_wavenumbers_cm⁻¹": "711 902 3683", "atoms_Å": "Pt 0.000 0.000 0.000; O -0.830 0.970 -1.316; H -0.286 1.614 -1.811"}}, {"species": "Pt(OH)⁻", "spin": "singlet", "spins_relaxed": ["singlet", "triplet"], "electronic_energies_of_other_low_spins_over_this_one_eV": {"triplet": {"ωB97M-V": 0.44, "PBE0-D3(BJ)": 0.41, "r²SCAN-D4": 0.35, "B2GP-PLYP-D3(BJ)": 0.56}}, "starts_relaxed": {"by the learned potential": 28, "by DFT": 10}, "in_ωB97X-D3(BJ)": {"parts": [{"part": "Pt", "count": 1, "Hirshfeld_charge_e": -0.62}, {"part": "OH", "count": 1, "distances_Å": {"Pt–O": 1.928}, "Hirshfeld_charge_e": -0.38}], "zero_point_energy_eV": 0.328, "harmonic_wavenumbers_cm⁻¹": "598 903 3795", "atoms_Å": "Pt 0.000 0.000 0.000; O -0.930 1.051 -1.322; H -0.231 1.618 -1.672"}}], "notes_on_the_results": {"doubts": ["The singlet of Pt lies too close to its triplet to be sure of its spin."]}, "run_times": ["search over shapes, conformers and spins, with the learned potential OrbMol-v2 (3 atoms): 11 s on 4 vCPUs (AMD EPYC).", "ωB97X-D3(BJ) relaxations of a neutral species, with its vibrations, and its single points in four functionals and with spin–orbit coupling, and its ions at that structure, its Hartree–Fock orbitals and its dipole in small fields, in PySCF, 3 runs (1 to 3 atoms): 21 to 431 s each on 4 vCPUs (AMD EPYC).", "CCSD(T) in a quadruple-zeta basis, in PySCF, 3 runs (3 atoms): 74 to 156 s each on 8 vCPUs (AMD EPYC).", "search over the ions' shapes, conformers and spins, with the learned potential OrbMol-v2 (3 atoms): 15 s on 4 vCPUs (AMD EPYC).", "ωB97X-D3(BJ) relaxations of a cation, with its vibrations, and its single points in four functionals and with spin–orbit coupling, in PySCF, 3 runs (1 to 3 atoms): 16 to 233 s each on 4 vCPUs (AMD EPYC).", "ωB97X-D3(BJ) relaxations of an anion, with its vibrations, and its single points in four functionals and with spin–orbit coupling, in PySCF, 3 runs (1 to 3 atoms): 16 to 276 s each on 4 vCPUs (AMD EPYC).", "CCSD(T) in a quadruple-zeta basis, in PySCF, 6 runs (1 to 2 atoms): 8 to 94 s each on 4 vCPUs (AMD EPYC)."]}